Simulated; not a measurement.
{"formula": "Hf2CuZn", "space_group": "Fm-3m", "property": "a calculation that gave no result", "of": {"calculation": "magnetocrystalline anisotropy", "settings": {"functional": "r2SCAN", "self-consistent": false}}, "method": {"name": "magnetocrystalline anisotropy, for the crystal as relaxed in r²SCAN", "program": "dft"}, "caution": "The crystal's structure or ground state is in some doubt; see the notes after the results.", "structure": {"cell": {"a": 6.516}, "sites": [["Hf", "8c", 0.25, 0.25, 0.25], ["Cu", "4a", 0, 0, 0], ["Zn", "4b", 0.5, 0.5, 0.5]], "relaxed_in": "r²SCAN", "starting_structure": "a calculated one from the Alexandria database"}, "ground_state": {"method": "r²SCAN", "program": "dft", "energy_above_hull_meV_per_atom": 75, "magnetic_order": "ferromagnetic"}, "notes_on_the_results": {"notes": ["No orbital moments are given, since the spins' response to spin–orbit coupling could not be solved. By its cubic symmetry the crystal has no anisotropy of second order.", "The remaining notes are on the crystal's structure and ground state.", "DFT often gives a metal weak moments that the real one lacks, so this one's may not be real."]}, "run_times": {"this_calculation": ["r²SCAN single point with force-theorem magnetic anisotropy, stopped by an error (4 atoms, 8×8×8 k-mesh, spin-polarised): 11 s on 16 vCPUs (AMD EPYC)."]}}